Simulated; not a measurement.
{"formula": "Ca6VO8", "space_group": "I4/mmm", "property": "electronic permittivity and Born charges", "method": {"name": "HSE06 perturbation theory, with the ions held, on the structure from r²SCAN+U (U = 1 eV on V), in its magnetic order and averaged over that order's domains", "program": "dft", "known_error": "In our tests of HSE06 on 15 magnetic insulators, beside four in which it gave no value or didn't finish, the electronic permittivity was typically 6% from the measured one, and no crystal's mean error was much over 10%, except in two compounds of Eu, whose values were 20 and 51% too high."}, "notes": ["The indices and the reflectance, at normal incidence, hold well below the gap and above the vibrations, and the polarisability is by Clausius and Mossotti's relation. A single permittivity is a mean over directions, and the single index and the reflectance follow from the mean electronic permittivity. The principal indices are listed lowest first, and the birefringence is their spread.", "Tensors have x along a and y in the plane of a and b, and a Born tensor is that of the atom at its site's listed position, with a row for each direction of the field. An element's sites are numbered in the structure's order.", "The remaining notes are on the crystal's structure and ground state.", "r²SCAN+U can choose the wrong magnetic order, or give one to a crystal that really has none.", "A U can give moments to a compound with one d electron that really has none, as it does the metal SrVO₃, and VO₂, whose ions really pair.", "With a U, an order of the d orbitals can distort a crystal far more than it really does."], "caution": "Some of these results are doubtful; see the notes after them.", "structure": {"cell": {"a": 6.633, "c": 9.419}, "sites": [["Ca", "4c", 0, 0.5, 0], ["Ca", "8f", 0.25, 0.25, 0.25], ["V", "2a", 0, 0, 0], ["O", "4d", 0, 0.5, 0.25], ["O", "4e", 0, 0, 0.2148], ["O", "8h", 0.2104, 0.2104, 0]], "relaxed_in": "r²SCAN+U (U = 1 eV on V)", "starting_structure": "a calculated one from the Alexandria database"}, "values": {"electronic_permittivity": 3.43, "refractive_index": 1.85, "principal_refractive_indices": [1.845, 1.857, 1.857], "birefringence": 0.012, "reflectance_below_the_gap": 0.089, "electronic_polarisability_Å3_per_formula_unit": 22.2, "electronic_permittivity_tensor": [[3.45, 0, 0], [0, 3.45, 0], [0, 0, 3.4]], "born_charges_e": [{"site": "Ca1", "mean": 2.33, "tensor": [[1.43, 0, 0], [0, 3.18, 0], [0, 0, 2.38]]}, {"site": "Ca2", "mean": 2.32, "tensor": [[2.35, -0.02, 0.61], [-0.02, 2.35, 0.61], [0.58, 0.58, 2.25]]}, {"site": "V", "mean": 4.31, "tensor": [[4.47, 0, 0], [0, 4.47, 0], [0, 0, 3.98]]}, {"site": "O1", "mean": -2.25, "tensor": [[-2.25, 0, 0], [0, -2.25, 0], [0, 0, -2.24]]}, {"site": "O2", "mean": -2.26, "tensor": [[-2.01, 0, 0], [0, -2.01, 0], [0, 0, -2.76]]}, {"site": "O3", "mean": -2.3, "tensor": [[-2.48, -0.46, 0], [-0.46, -2.48, 0], [0, 0, -1.94]]}]}, "ground_state": {"method": "r²SCAN+U", "program": "dft", "energy_above_hull_meV_per_atom": 27, "magnetic_order": "ferromagnetic", "kind_of_order_is_decided_in_this_method": false}, "notes_on_the_results": {"notes": ["Where the gap without exact exchange is narrow or closed, as it is here, HSE06's electronic permittivity can be far off.", "The structure's stability wasn't tested in HSE06. In PBEsol+U a vibration at Γ is imaginary, at 309i cm⁻¹.", "The remaining notes are on the crystal's structure and ground state.", "The crystal's structure is within 0.1 Å of space group Fm-3m.", "The crystal's relaxation began in space group Fm-3m with 15 atoms in the primitive cell, and didn't keep that symmetry.", "The magnetic order is undecided, since the lowest states are too close to rank with confidence.", "The gap depends on the order: in r²SCAN+U and on the same k-points, another state, with opposed spins and no net moment, has a gap that is 0.16 eV wider."]}, "run_times": {"this_property": ["HSE06 single point (15 atoms, 48 k-points, spin-polarised): 63 s on 16 vCPUs (AMD EPYC).", "HSE06 DFPT permittivity and Born charges with their ground state (15 atoms, 48 k-points, spin-polarised): 22 min on 16 vCPUs (AMD EPYC).", "Together these used 6.3 vCPU-hours."]}}